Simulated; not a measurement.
{"what": "Modifying a surface, as before an etch: NH₂ replaced by F, on β-Si₃N₄(10-10) with 4.5 NH₂ and 4.5 NH per nm²", "coverage": "6 exchanges in the cell, which is 4.5 per nm², or 1 for each (1×1) cell of the unreconstructed face", "series": "The coverage changes, through 1, 2, 4 and 6 in the cell.", "method": "Plane-wave PAW DFT in our DFT code, with a smooth cutoff centred on 570 eV, a Γ-centred 2×2 mesh, a dipole correction, and Gaussian smearing of 0.02 eV, extrapolated to zero. Slabs and gases were relaxed in r²SCAN+rVV10. RPBE, rev-vdW-DF2 and HSE06 are single points on the r²SCAN+rVV10 structures and lattice, and of those only rev-vdW-DF2 has dispersion. The cell keeps the untreated lattice, so a modified layer can be strained. Energies have no zero-point, thermal or spin–orbit terms, and none is a barrier. Each slab's energy had a search for lower electronic states, spin-polarised ones included (a lighter one in HSE06). Each gas is the lowest of a few shapes, in each functional's own lowest spin, which needn't be the measured ground state.", "starting_surface": "H₃₀N₅₄Si₃₆, over 132.4 Å². The slab was cut from the bulk crystal, with six planes of Si. Its lowest layers are held at the bulk's places, and their cut bonds are capped with H. Its top was annealed with the learned potential PET-MAD-S 1.6, and r²SCAN+rVV10 then chose among several forms.", "search": "Basin hopping with short anneals, on the learned potentials PET-MAD-XS and PET-MAD-S (1.6), which have no spin, tried 11,065 structures, with the added atoms on the surface, in its bonds and beneath it. The lowest structures from other starting surfaces and with other added elements were also tried here, first on a learned potential. The surface's own atoms could move, but none was added or lost beyond the exchange, which fixes only the net composition. A structure didn't count if a molecule had come off (but for a hydride that hydrogen bonds hold), if two like added atoms had bonded, if one lay among the held atoms, or if it stood over 6 Å above the starting top. DFT calculated 6 of them and relaxed 3, with PET-MAD-S choosing the optimiser's steps. The lowest in this cell needn't be the real surface's form, nor one that it can reach.", "known_errors": "This surface's values haven't been checked against measurements. On elemental metals, r²SCAN+rVV10 overbound 14 measured adatoms by a mean 12% of their bonds (0.41 eV), and RPBE erred by 5%. Against nine measured enthalpies of reactions among main-group gases, the bare electronic energies were off by a mean 2% (0.16 eV) in r²SCAN+rVV10, 8% in RPBE, 5% in rev-vdW-DF2 and 2% in HSE06. Against four of tungsten's fluorides, which also lack spin–orbit coupling, r²SCAN+rVV10 overbound by a mean 7% (0.9 eV). Removal energies haven't been checked against measurements, and aren't etch rates. They can jump by several eV between coverages, with how well the hole heals. Of about 1,600 whose remaining atoms another calculation also reached, a fifth were over 10% lower with the rest in its lowest known form. RPBE's removal energies can be far below the others'. In one test each on Si, TiN and HfO₂, relaxing the slabs in RPBE at its own volume raised them by 1, 5 and 19% (up to 0.65 eV), which closed under a fifth of that difference. A second search, twice as hard and from another seed, ended over 0.05 eV a cell above or below the first in 3 of 78 plain overlayers, and in 33 of 76 rebuilt layers. Those 33 differed by a median 3% of the mean reaction energy (0.04 eV), and four by over 10%. On the same structures and one k-point, VASP differed from our DFT code by a mean 0.7% in both 173 reaction energies (0.01 eV) and 100 removal energies (0.03 eV).", "lowest_structure_in_r²SCAN+rVV10": "The added atoms lie on the surface, and break none of its back bonds.", "reaction_energies_eV (negative is downhill)": [{"reaction": "NH₂(surface) + HF(g) → F(surface) + NH₃(g)", "mean_from_the_starting_surface": {"r²SCAN+rVV10": -1.03, "RPBE": -1.09, "rev-vdW-DF2": -0.95, "HSE06": -1.03}, "methods_on_its_sign": "they agree", "mean_from_4_to_6_in_the_cell": {"r²SCAN+rVV10": -0.92, "RPBE": -0.98, "rev-vdW-DF2": -0.84, "HSE06": -0.91}}, {"reaction": "NH₂(surface) + 1/2 F₂(g) → F(surface) + 1/2 N₂(g) + H₂(g)", "mean_from_the_starting_surface": {"r²SCAN+rVV10": -2.85, "RPBE": -2.98, "rev-vdW-DF2": -2.82, "HSE06": -2.82}, "methods_on_its_sign": "they agree"}], "the_modified_layer": {"about": "All in r²SCAN+rVV10, as means over each group. For the surface's own atoms, two numbers are the values before and after the modification. Bonds are judged by distance. A back bond joins two of the starting surface's atoms, other than H and terminal groups, and counts as broken once it's 25% longer or another atom has gone into it. ICOHP (more negative for a stronger covalent bond, and not a bond energy) and the bond order ICOBI come from our DFT code's own, still provisional projection, and compare only between bonds of the same elements. Bader's charges are left out where their basins are in doubt. Löwdin's depend on the projection, and show only trends.", "added_atoms": [{"atoms": "6 F, bonded to 1 Si", "height_over_those_Å": 1.58, "Bader_charge_e": -0.87, "Löwdin_charge_e": -0.48, "F–Si": {"length_Å": 1.587, "ICOHP_eV": -8.79, "ICOBI": 0.65}}], "lowest_and_highest_added_atom_over_the_starting_top_Å": [-0.69, -0.69], "mean_distance_to_the_nearest_like_added_atom_Å": {"F": 2.9}, "the_surface's_atoms": [{"atoms": "6 Si, bonded to 1 F of the added atoms", "rise_Å": -0.03, "Bader_charge_e": [3.21, 3.26], "change_of_Löwdin_charge_e": 0.15, "back_bonds_an_atom": {"before": 3.0, "kept": 3.0}, "kept_back_bonds": {"to": "N", "length_Å": [1.733, 1.72], "ICOHP_eV": [-8.15, -8.35], "ICOBI": [0.793, 0.807]}}], "broken_back_bonds_in_the_cell": 0}, "levels_eV": {"about": "The edges are the highest filled and lowest empty levels on the mesh, from the vacuum over the top face. The whole slab's are often states of its untreated back, so the upper half's take only levels with a third or more of their weight above about the starting slab's middle, and can jump by 1 eV or more as a level crosses that share. They are a thin slab's, which may be surface states, and aren't the bulk's ionisation energy or electron affinity.", "edges": {"r²SCAN+rVV10": {"before": {"whole_slab": [-4.79, -0.71], "upper_half": [-4.79, -0.71]}, "after": {"whole_slab": [-6.34, -1.65], "upper_half": [-6.34, -1.63]}}, "HSE06": {"before": {"whole_slab": [-5.43, -0.76], "upper_half": [-5.43, -0.76]}, "after": {"whole_slab": [-7.05, -1.63], "upper_half": [-7.05, -1.41]}}}, "rise_of_the_vacuum_level_over_the_held_atoms'_potential": {"r²SCAN+rVV10": 1.79, "RPBE": 1.73, "rev-vdW-DF2": 1.74, "HSE06": 1.85}}, "other_structures": {"others_that_r²SCAN+rVV10_relaxed_to_within_0.01_to_0.2_eV_a_cell": 0, "some_with_other_sites_or_bonds (which needn't be the next lowest)": [{"r²SCAN+rVV10_energy_above_this_one_eV_a_cell": 1.09, "added_atoms": "5 F bonded to 1 Si; 1 F bonded to 1 Si, with at least one of those over 0.6 Å above it. Broken bonds of the surface's own: 0."}]}, "structure": {"about": "Relaxed in r²SCAN+rVV10, in Cartesian Å, and without its 60 deepest atoms.", "cell": [[11.558, 0.0, 0.0], [-1.572, 11.451, 0.0], [0.0, 0.0, 29.0]], "added": ["F 3.41 7.20 10.39", "F -0.96 11.02 10.39", "F 7.79 3.38 10.39", "F 1.22 9.11 10.39", "F 9.98 1.47 10.39", "F 5.60 5.29 10.39"], "others": ["H 6.94 8.93 9.28", "H 4.14 1.29 9.28", "H -0.24 5.11 9.28", "H 4.76 10.83 9.28", "H 9.13 7.02 9.28", "H 1.95 3.20 9.28", "Si 10.09 1.60 8.81", "Si 1.33 9.24 8.81", "Si 3.52 7.33 8.81", "Si -0.86 11.15 8.81", "Si 5.71 5.42 8.81", "Si 7.90 3.51 8.81", "N 2.96 8.90 8.38", "N 5.15 6.99 8.38", "N 0.78 10.81 8.38", "N 7.34 5.08 8.38", "N 9.53 3.17 8.38", "N 0.16 1.27 8.38", "N 4.78 10.99 8.28", "N 6.97 9.08 8.28", "N 4.16 1.45 8.28", "N -0.21 5.27 8.28", "N 9.16 7.17 8.28", "N 1.97 3.36 8.28", "N 6.85 2.33 8.13", "N 9.04 0.42 8.13", "N 4.66 4.24 8.13", "N 9.65 9.96 8.13", "N 0.28 8.06 8.13", "N 2.47 6.15 8.13", "Si 7.39 0.74 7.67", "Si 8.01 10.29 7.67", "Si 5.20 2.65 7.67", "Si 0.83 6.47 7.67", "Si 10.20 8.38 7.67", "Si 3.02 4.56 7.67", "Si 3.87 9.93 7.31", "Si 6.06 8.02 7.31", "Si 3.25 0.39 7.31", "Si 8.24 6.11 7.31", "Si 10.43 4.20 7.31", "Si 1.06 2.30 7.31"]}, "run_times": ["r²SCAN+rVV10 relaxation of the starting surface in our DFT code, with other functionals' single points (120 atoms): 302 s on 16 vCPUs (AMD EPYC).", "r²SCAN+rVV10 relaxations of a gas in our DFT code, with other functionals' single points, 5 runs (2 to 4 atoms): 29 to 1,851 s each on 8 vCPUs (AMD EPYC).", "relaxations with the treatment undone, on the learned potential PET-MAD-S (1.6): 515 s on 16 vCPUs (Intel Xeon).", "HSE06 single points in our DFT code, from r²SCAN+rVV10's states, 2 runs (108 to 120 atoms): 29 to 30 s each on one H100.", "basin hopping on the learned potentials PET-MAD-XS and PET-MAD-S (1.6), 2 runs (108 atoms): 1,712 to 2,108 s each on 16 vCPUs (AMD EPYC, Intel Xeon).", "r²SCAN+rVV10 relaxations of a coverage's candidates in our DFT code, with other functionals' single points (108 atoms): 2,685 s on 16 vCPUs (Intel Xeon).", "relaxations with a learned potential, and not DFT, 2 runs (108 atoms): 1 s each on one shared H100.", "a look for atoms to remove, on the learned potential PET-MAD-S (1.6): 2 s on 16 vCPUs (Intel Xeon)."]}